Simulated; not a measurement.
{"material": "amorphous SiO₂/largely crystalline HfO₂ with an oxide layer of V, at 10.9×10¹⁴ cations/cm²", "family": "thinner and thicker dipole layers between amorphous silica and largely crystalline hafnia", "design": {"dopant": "V", "codopant": null, "share": 50, "cations": 12}, "added_cations_1e14_per_cm2": {"V": 10.88}, "method": "Learned potentials made this structure. NEP89 quenched the two films, and PET-MAD relaxed them, and then, with every mass set to 25 u, melted the middle of the stack at 5000 K, held it at 3200 K for 4.5 ps, cooled it to 1400 K in 9 ps and then to 100 K, and relaxed it. r²SCAN at 500 eV (PAW, Γ point, dipole correction) then relaxed it for up to 12 steps, towards 0.12 eV/Å. Atoms tagged 0 stayed where the potentials put them, and those tagged 2 moved as one body. The undoped stacks' and crystalline oxides' values were calculated beforehand in the DFT code, with the same PAW files. A threshold shift is the vacuum step of a blank, which is the same stack with a layer of HfO₂, less this stack's. Each film's order is measured by the strongest Bragg peak of its outermost 12 cations, which is 1 in a perfect crystal. With only that many atoms, even a glass has a sizeable peak by chance. They are mostly atoms that are held during the melt, so either film can be less ordered nearer the layer. A cell counts only if a chain of bonds to oxygen joins the silica to the hafnia. By our own rule, a bond is within 1.25 times the sum of two covalent radii, or 3.1 Å for Ag, Cd, Hg, Tl, Pb, Bi and Po. This test wasn't applied to the blank's cells, or to those of the check against measurements. The blank's layer has as many cations as this one. What HSE06 adds to the blank is taken from a blank with eight.", "check_against_measurements": "At this dose the method failed its check. With La, Al and Y, mean shifts from the blank were 0.37 V off, where predicting no shift gives 0.29, though the three came out in the measured order. From the stack with no layer, which wasn't the check's zero, they were 0.20 V off. The measured values were interpolated or scaled from other doses, and the other elements and quantities are unchecked at this one. No measured shift was compared for V.", "limits": "There is no silicon channel, gate metal or fixed charge, and the layer was put at the interface by hand. The potentials have no explicit long-range electrostatics. PET-MAD's energies favour large dipoles more than r²SCAN's do, so it probably exaggerates differences between layers. The slab's free faces can set its gap. The melt's height is fixed by an assumed volume for each oxide, which the added thickness mostly repeats.", "zero_of_the_shifts": "The blank only adds HfO₂ to HfO₂, which should shift nothing, yet its vacuum step lies 0.41 ± 0.05 V from that of the stack with no layer, for an unknown cause. So the zero of these shifts is unsure by about that much, and those from the blank were mostly more negative than the measured ones.", "threshold_shift_of_all_cells_V": {"mean": -0.652, "standard_error": 0.079, "cells": 111, "mean_from_the_stack_with_no_layer": -0.259}, "r2SCAN": {"vacuum_step_hafnia_less_silica_eV": -0.964, "slab_gap_eV": 1.832, "highest_filled_state_shares": {"O": 0.95, "Si": 0.0, "Hf": 0.05, "V": 0.0}, "lowest_empty_state_shares": {"O": 0.23, "Si": 0.0, "Hf": 0.0, "V": 0.77}, "threshold_shift_V": -0.952, "largest_force_left_eV_per_angstrom": 0.1, "dopants": {"V": {"effective_coordination_number": 3.83, "oxygen_bond_angstrom": 1.717, "share_of_its_oxygens_on_Si": 0.11, "share_of_its_oxygens_on_Hf": 0.38}}, "strongest_Bragg_peak_of_the_outermost": {"Hf": 1.0, "Si": 0.47}, "fewest_bonds_to_cut_to_part_the_films": 3, "Si_O_Si_bridges": 46, "oxygens_on_one_Si": 4, "O_O_bonds": 0}, "structure_from_the_learned_potentials": {"cell_angstrom": [10.5, 10.5, 32.0], "elements": "O Si Si Si O O O Si O O O Si Si O Si O Si Si Si O Si O O Si O O O Si Si O O O O O Si O O Si O O Si O O O O Si O O Si O O O O Si O Si O O O Si Si O O Si O O O O O O O O O O O O O O O Hf O O O Hf O O O Hf O O Hf O Hf O O O O Hf O O O Hf O O Hf O O Hf Hf Hf O O O Hf O Hf O O O O O Hf Hf Hf Hf O O O Hf Hf O O Hf O O O Hf Hf Hf O Hf O O O O O O O V O O O O V V O O O O O O O O O V V V O V O V O V O O O O V O V O O V O O O", "tags": "001111000001101110010001101001100011101001111100110101001111100011011110122121111112121212212111211222211221211221212212121221111222122211212221111111111111111111111111111111111111111111", "positions_angstrom": [[3.377, 3.662, 6.012], [4.443, 4.417, 6.996], [7.155, 6.594, 9.22], [3.875, 0.983, 12.245], [7.61, 6.266, 13.096], [1.439, 6.172, 12.015], [4.053, 10.207, 8.461], [3.452, 9.07, 7.458], [10.32, 10.194, 5.826], [0.429, 7.787, 7.109], [9.6, 4.135, 7.324], [4.6, 8.53, 13.092], [5.064, 0.043, 9.657], [0.727, 4.237, 5.368], [4.776, 3.765, 12.707], [4.38, 1.06, 10.703], [0.388, 7.268, 11.43], [1.226, 7.245, 8.457], [0.24, 4.218, 8.442], [3.619, 4.91, 12.942], [5.361, 7.169, 6.94], [0.87, 9.965, 8.281], [9.397, 2.346, 5.335], [6.67, 8.784, 11.192], [0.828, 1.308, 10.013], [4.699, 8.564, 6.554], [8.389, 2.038, 10.729], [9.644, 3.925, 5.737], [10.428, 0.563, 8.956], [5.266, 7.719, 17.562], [9.087, 10.386, 9.508], [4.219, 6.012, 6.873], [7.773, 5.666, 7.968], [6.551, 6.678, 5.948], [1.512, 2.119, 11.211], [5.031, 3.75, 11.09], [10.06, 3.854, 9.837], [0.819, 9.331, 6.78], [10.268, 9.122, 17.734], [2.749, 7.837, 8.296], [1.814, 3.294, 6.215], [7.591, 7.899, 10.174], [2.264, 1.092, 12.189], [4.323, 10.102, 12.895], [6.041, 4.136, 13.644], [3.042, 6.077, 11.949], [6.019, 4.172, 6.603], [0.948, 5.666, 8.554], [7.849, 0.612, 10.246], [6.528, 0.682, 9.274], [9.992, 1.498, 7.702], [9.492, 6.492, 11.318], [1.41, 1.772, 5.805], [3.791, 4.116, 10.089], [2.364, 9.515, 6.33], [7.235, 5.285, 6.458], [3.609, 7.541, 12.301], [2.504, 3.23, 10.566], [0.762, 7.782, 9.938], [9.459, 3.153, 11.178], [8.201, 5.645, 11.725], [4.112, 3.984, 8.521], [5.928, 7.349, 8.468], [10.37, 1.303, 6.121], [7.167, 5.524, 10.456], [0.27, 2.744, 12.029], [1.483, 3.366, 7.813], [7.45, 10.168, 11.502], [5.299, 9.131, 10.4], [8.636, 4.152, 12.111], [3.453, 5.674, 10.425], [8.346, 4.826, 5.342], [4.184, 2.637, 18.265], [3.317, 5.354, 24.848], [10.315, 0.103, 24.844], [1.626, 9.062, 22.295], [6.815, 7.881, 24.657], [1.397, 3.55, 19.495], [6.822, 6.704, 21.034], [8.475, 5.358, 21.44], [4.782, 9.137, 22.094], [4.986, 5.591, 19.139], [10.177, 6.459, 16.74], [10.316, 3.88, 26.233], [1.549, 1.605, 23.036], [8.564, 2.586, 26.605], [6.763, 4.239, 20.985], [1.566, 1.217, 25.127], [5.122, 1.437, 22.91], [5.065, 7.839, 26.613], [3.317, 3.878, 26.23], [3.386, 5.767, 16.982], [5.068, 1.216, 25.127], [5.918, 6.476, 15.132], [1.562, 6.64, 23.085], [1.386, 3.972, 22.303], [3.314, 2.627, 24.644], [10.327, 2.732, 22.508], [9.996, 1.224, 21.129], [1.57, 5.026, 26.664], [3.316, 0.1, 24.841], [8.566, 6.472, 25.144], [1.565, 2.586, 26.598], [9.826, 1.437, 18.026], [5.024, 5.372, 21.304], [8.566, 10.283, 26.661], [10.317, 5.356, 24.852], [6.69, 7.981, 22.519], [10.315, 9.136, 26.24], [2.471, 2.028, 19.07], [8.533, 4.065, 22.972], [5.066, 2.585, 26.599], [10.308, 2.631, 24.646], [6.762, 2.931, 22.566], [5.066, 5.025, 26.663], [0.051, 7.843, 22.402], [10.307, 7.883, 24.658], [8.563, 7.84, 26.619], [8.634, 0.061, 19.694], [6.815, 2.629, 24.645], [8.443, 1.451, 23.024], [8.565, 1.219, 25.13], [8.569, 2.228, 19.437], [5.068, 6.468, 25.141], [6.817, 3.878, 26.232], [8.527, 6.88, 22.945], [5.093, 6.71, 22.989], [5.543, 1.923, 16.027], [5.289, 0.332, 21.11], [3.316, 9.134, 26.236], [6.818, 5.354, 24.849], [1.567, 10.281, 26.658], [1.701, 5.16, 20.685], [5.065, 10.281, 26.659], [1.563, 7.84, 26.611], [8.568, 5.027, 26.665], [3.169, 7.945, 22.532], [3.246, 2.714, 22.458], [6.816, 9.134, 26.239], [9.948, 3.057, 15.741], [1.566, 6.469, 25.141], [6.817, 0.101, 24.844], [3.314, 7.879, 24.656], [9.216, 9.49, 22.641], [4.385, 2.251, 13.1], [3.516, 1.411, 20.833], [3.242, 6.547, 21.077], [5.871, 4.586, 16.855], [5.62, 2.819, 17.33], [9.036, 4.11, 18.014], [10.382, 8.756, 20.384], [9.386, 3.618, 20.68], [6.997, 2.371, 18.281], [4.349, 9.095, 18.229], [6.91, 5.433, 14.47], [1.883, 7.652, 16.104], [7.03, 1.617, 20.954], [0.324, 8.48, 12.506], [1.814, 1.833, 17.067], [3.495, 4.055, 20.891], [3.243, 8.515, 19.194], [9.786, 0.27, 13.138], [1.91, 9.729, 14.377], [5.012, 3.976, 22.833], [9.611, 4.559, 16.566], [8.589, 0.205, 21.702], [4.993, 5.945, 17.549], [1.077, 4.582, 16.744], [9.432, 8.086, 16.595], [3.432, 9.852, 16.839], [0.04, 9.607, 13.865], [8.278, 5.073, 15.55], [1.609, 6.099, 17.186], [7.056, 9.696, 21.502], [6.118, 8.216, 12.611], [1.483, 6.259, 18.806], [10.356, 6.174, 21.121], [0.223, 1.654, 16.559], [0.06, 0.374, 15.558], [2.84, 8.915, 15.504], [1.351, 0.275, 19.32], [5.218, 10.257, 19.146], [10.339, 9.986, 19.291], [4.248, 8.311, 14.679], [7.931, 7.934, 17.026], [9.475, 8.622, 14.9]]}, "structure_after_r2SCAN": {"cell_angstrom": [10.5, 10.5, 32.0], "elements": "O Si Si Si O O O Si O O O Si Si O Si O Si Si Si O Si O O Si O O O Si Si O O O O O Si O O Si O O Si O O O O Si O O Si O O O O Si O Si O O O Si Si O O Si O O O O O O O O O O O O O O O Hf O O O Hf O O O Hf O O Hf O Hf O O O O Hf O O O Hf O O Hf O O Hf Hf Hf O O O Hf O Hf O O O O O Hf Hf Hf Hf O O O Hf Hf O O Hf O O O Hf Hf Hf O Hf O O O O O O O V O O O O V V O O O O O O O O O V V V O V O V O V O O O O V O V O O V O O O", "tags": "001111000001101110010001101001100011101001111100110101001111100011011110122121111112121212212111211222211221211221212212121221111222122211212221111111111111111111111111111111111111111111", "positions_angstrom": [[3.377, 3.662, 6.012], [4.443, 4.417, 6.996], [7.146, 6.584, 9.218], [3.857, 0.954, 12.28], [7.656, 6.267, 13.074], [1.436, 6.122, 11.992], [4.053, 10.207, 8.461], [3.452, 9.07, 7.458], [10.32, 10.194, 5.826], [0.429, 7.787, 7.109], [9.6, 4.135, 7.324], [4.563, 8.492, 13.061], [5.056, 0.023, 9.671], [0.727, 4.237, 5.368], [4.768, 3.755, 12.685], [4.374, 1.017, 10.741], [0.386, 7.224, 11.412], [1.226, 7.245, 8.457], [0.24, 4.218, 8.442], [3.653, 4.943, 12.922], [5.361, 7.169, 6.94], [0.87, 9.965, 8.281], [9.397, 2.346, 5.335], [6.663, 8.755, 11.195], [0.829, 1.291, 10.021], [4.699, 8.564, 6.554], [8.386, 2.009, 10.744], [9.644, 3.925, 5.737], [10.428, 0.563, 8.956], [5.326, 7.385, 17.654], [9.087, 10.376, 9.504], [4.219, 6.012, 6.873], [7.773, 5.666, 7.968], [6.551, 6.678, 5.948], [1.506, 2.095, 11.226], [5.019, 3.723, 11.07], [10.056, 3.827, 9.83], [0.819, 9.331, 6.78], [10.194, 8.829, 17.776], [2.749, 7.837, 8.296], [1.814, 3.294, 6.215], [7.594, 7.883, 10.174], [2.247, 1.06, 12.204], [4.308, 10.081, 12.96], [6.072, 4.092, 13.575], [3.04, 6.078, 11.91], [6.019, 4.172, 6.603], [0.948, 5.666, 8.554], [7.847, 0.586, 10.253], [6.519, 0.662, 9.292], [9.992, 1.498, 7.702], [9.501, 6.436, 11.234], [1.41, 1.772, 5.805], [3.775, 4.094, 10.081], [2.364, 9.515, 6.33], [7.235, 5.285, 6.458], [3.57, 7.571, 12.192], [2.496, 3.207, 10.58], [0.773, 7.782, 9.94], [9.454, 3.132, 11.173], [8.208, 5.626, 11.696], [4.112, 3.984, 8.521], [5.928, 7.349, 8.468], [10.37, 1.303, 6.121], [7.133, 5.518, 10.458], [0.256, 2.718, 12.035], [1.483, 3.366, 7.813], [7.447, 10.136, 11.504], [5.296, 9.108, 10.402], [8.625, 4.133, 12.097], [3.443, 5.653, 10.394], [8.346, 4.826, 5.342], [4.137, 2.282, 18.228], [3.181, 4.97, 24.894], [10.18, -0.281, 24.89], [1.512, 8.673, 22.354], [6.68, 7.498, 24.703], [1.308, 3.2, 19.457], [6.686, 6.341, 21.062], [8.348, 4.995, 21.469], [4.654, 8.736, 22.114], [4.854, 5.221, 19.182], [10.171, 6.208, 16.688], [10.181, 3.496, 26.279], [1.416, 1.234, 23.07], [8.429, 2.203, 26.651], [6.638, 3.867, 21.044], [1.43, 0.833, 25.173], [5.004, 1.047, 22.958], [4.93, 7.455, 26.659], [3.181, 3.495, 26.276], [3.351, 5.556, 16.95], [4.932, 0.832, 25.173], [6.019, 6.329, 15.176], [1.433, 6.252, 23.127], [1.268, 3.589, 22.298], [3.179, 2.244, 24.69], [10.207, 2.362, 22.55], [9.874, 0.876, 21.144], [1.434, 4.643, 26.71], [3.18, -0.283, 24.887], [8.431, 6.088, 25.19], [1.43, 2.202, 26.644], [9.716, 1.114, 18.09], [4.883, 4.973, 21.342], [8.431, 9.899, 26.707], [10.181, 4.972, 24.898], [6.542, 7.577, 22.562], [10.18, 8.752, 26.286], [2.431, 1.701, 19.095], [8.416, 3.694, 22.998], [4.931, 2.201, 26.645], [10.173, 2.248, 24.692], [6.639, 2.559, 22.619], [4.931, 4.642, 26.709], [-0.057, 7.454, 22.447], [10.172, 7.499, 24.704], [8.428, 7.456, 26.665], [8.515, -0.34, 19.768], [6.679, 2.246, 24.691], [8.324, 1.067, 23.063], [8.43, 0.836, 25.176], [8.458, 1.83, 19.536], [4.933, 6.084, 25.187], [6.682, 3.495, 26.278], [8.396, 6.511, 22.973], [4.953, 6.312, 23.029], [5.607, 1.692, 16.011], [5.166, -0.052, 21.187], [3.181, 8.751, 26.282], [6.683, 4.971, 24.895], [1.432, 9.898, 26.704], [1.572, 4.786, 20.67], [4.93, 9.898, 26.705], [1.428, 7.456, 26.657], [8.432, 4.644, 26.711], [3.042, 7.541, 22.583], [3.106, 2.332, 22.491], [6.681, 8.75, 26.285], [9.915, 2.715, 15.793], [1.431, 6.085, 25.187], [6.682, -0.282, 24.89], [3.178, 7.496, 24.702], [9.166, 9.141, 22.657], [4.341, 2.256, 13.105], [3.422, 1.039, 20.867], [3.104, 6.157, 21.106], [5.816, 4.335, 16.88], [5.594, 2.554, 17.336], [9.042, 3.954, 17.975], [10.336, 8.392, 20.411], [9.28, 3.263, 20.695], [6.96, 2.152, 18.308], [4.349, 8.758, 18.248], [6.985, 5.343, 14.414], [1.861, 7.434, 16.099], [6.914, 1.245, 20.997], [0.288, 8.396, 12.521], [1.714, 1.506, 17.115], [3.372, 3.656, 20.897], [3.201, 8.158, 19.154], [9.726, 0.142, 13.212], [1.885, 9.566, 14.41], [4.873, 3.587, 22.869], [9.624, 4.31, 16.526], [8.47, -0.182, 21.739], [4.937, 5.648, 17.612], [1.064, 4.318, 16.654], [9.403, 7.831, 16.567], [3.487, 9.558, 16.85], [-0.019, 9.47, 13.931], [8.309, 4.814, 15.458], [1.576, 5.836, 17.157], [6.94, 9.332, 21.624], [6.088, 8.177, 12.602], [1.416, 5.917, 18.782], [10.238, 5.802, 21.142], [0.121, 1.329, 16.629], [-0.023, 0.025, 15.625], [2.812, 8.696, 15.5], [1.274, -0.035, 19.359], [5.176, 9.916, 19.201], [10.272, 9.653, 19.359], [4.203, 8.117, 14.615], [7.907, 7.634, 16.99], [9.415, 8.367, 14.871]]}, "notes_on_the_results": {"note": "This is one small cell. Its step scatters from cell to cell by 0.6 to 1.2 V, depending on the layer, so only the mean of many is a prediction. A state's shares are as the DFT code divides it among the atoms, and another division would give other shares. In 27 of the 111 cells in the mean, cutting 3 bonds or fewer would part the two films. The other 84 have a mean shift of −0.61 ± 0.08 V."}, "run_times": ["melt and quench of 2 cells with the learned potential PET-MAD, 64 runs (186 atoms): 2,496 to 8,073 s each on 4 vCPUs (AMD EPYC, Intel Xeon).", "r²SCAN relaxation, 127 runs (186 atoms): 136 to 1,476 s each on 16 vCPUs (AMD EPYC, Intel Xeon).", "HSE06 single point, 4 runs (186 atoms): 783 to 1,793 s each on 16 vCPUs (AMD EPYC, Intel Xeon)."]}